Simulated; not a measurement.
{"formula": "Ni2CoO2(BO3)", "space_group": "Pbam", "property": "dielectric response", "method": {"name": "r²SCAN+U (U = 2.4 eV on Ni and 2.3 eV on Co) finite displacements for the vibrations and the Born charges, by forces and Berry phases, and HSE06 perturbation theory for the electronic permittivity, at 0 K, in its magnetic order", "program": "dft", "known_error": "In our tests of this method on magnetic insulators in which HSE06 gave a value, most of them with a U, the electronic permittivity was typically 5% from the measured one (12 crystals, whose mean errors reached 10%), and the static one typically 7% (15, many measured at room temperature, whose mean errors reached 21%)."}, "notes": ["Perturbation theory here doesn't take r²SCAN with spin, so the electronic permittivity is HSE06's, on the same structure.", "The indices and the reflectance, at normal incidence, hold well below the gap and above the vibrations, and the polarisability is by Clausius and Mossotti's relation. A single permittivity is a mean over directions, and the single index and the reflectance follow from the mean electronic permittivity. The principal indices are listed lowest first, and the birefringence is their spread.", "Tensors have x along a and y in the plane of a and b, and a Born tensor is that of the atom at its site's listed position, with a row for each direction of the field. An element's sites are numbered in the structure's order.", "The listed frequencies are harmonic, at Γ and transverse, with each degenerate set given once. Stability away from Γ wasn't calculated.", "The remaining notes are on the crystal's structure and ground state.", "In our tests on oxides of divalent Mn or Ni, the gap in r²SCAN with a U was mostly too narrow, by up to 1.8 eV.", "r²SCAN+U can choose the wrong magnetic order, or give one to a crystal that really has none."], "values": {"static_permittivity": 8.76, "electronic_permittivity": 4.75, "ionic_permittivity": 4.01, "refractive_index": 2.18, "principal_refractive_indices": [2.104, 2.186, 2.245], "birefringence": 0.141, "reflectance_below_the_gap": 0.138, "electronic_polarisability_Å3_per_formula_unit": 10.7, "static_permittivity_tensor": [[8.69, 0, 0], [0, 7.5, 0], [0, 0, 10.1]], "electronic_permittivity_tensor": [[4.78, 0, 0], [0, 4.43, 0], [0, 0, 5.04]], "born_charges_e": [{"site": "Ni1", "mean": 2.12, "tensor": [[2.72, -0.48, 0], [-0.18, 1.64, 0], [0, 0, 2.0]]}, {"site": "Ni2", "mean": 2.36, "tensor": [[2.33, -0.21, 0], [-0.22, 2.29, 0], [0, 0, 2.45]]}, {"site": "Ni3", "mean": 2.1, "tensor": [[2.4, 0.25, 0], [0.14, 1.96, 0], [0, 0, 1.94]]}, {"site": "Co", "mean": 2.69, "tensor": [[2.13, -0.35, 0], [-0.32, 2.17, 0], [0, 0, 3.77]]}, {"site": "B", "mean": 2.36, "tensor": [[2.87, -0.13, 0], [0.14, 3.42, 0], [0, 0, 0.77]]}, {"site": "O1", "mean": -1.67, "tensor": [[-1.65, -0.08, 0], [-0.15, -1.29, 0], [0, 0, -2.07]]}, {"site": "O2", "mean": -2.14, "tensor": [[-2.1, 0.24, 0], [0.3, -1.32, 0], [0, 0, -3.01]]}, {"site": "O3", "mean": -1.87, "tensor": [[-2.68, -0.04, 0], [0.1, -1.64, 0], [0, 0, -1.28]]}, {"site": "O4", "mean": -1.84, "tensor": [[-1.7, -0.28, 0], [-0.51, -2.65, 0], [0, 0, -1.16]]}, {"site": "O5", "mean": -1.87, "tensor": [[-1.8, 0.42, 0], [0.32, -2.63, 0], [0, 0, -1.18]]}], "infrared_active_frequencies_cm-1": [126, 141, 157, 176, 180, 187, 192, 204, 215, 219, 243, 263, 275, 301, 302, 309, 323, 324, 342, 346, 348, 359, 378, 407, 415, 420, 441, 476, 492, 531, 534, 539, 560, 564, 641, 648, 666, 670, 673, 679, 681, 957, 968, 1226, 1275, 1303, 1335], "permittivity_that_each_adds": [0.0, 0.0, 0.01, 0.07, 0.0, 0.0, 0.04, 0.0, 0.12, 0.0, 0.01, 0.0, 0.09, 0.0, 0.02, 0.12, 0.38, 0.0, 0.01, 0.02, 0.14, 0.42, 0.11, 0.1, 0.03, 0.29, 0.43, 0.07, 0.0, 0.46, 0.32, 0.07, 0.0, 0.08, 0.04, 0.02, 0.01, 0.01, 0.01, 0.0, 0.09, 0.0, 0.0, 0.23, 0.06, 0.1, 0.01], "other_optical_frequencies_cm-1": [72, 97, 125, 126, 138, 163, 176, 182, 187, 189, 195, 206, 210, 257, 277, 282, 288, 304, 307, 309, 312, 325, 338, 338, 341, 352, 366, 368, 390, 391, 410, 440, 444, 446, 447, 473, 522, 525, 529, 541, 560, 570, 588, 628, 649, 659, 663, 668, 679, 679, 680, 685, 960, 963, 1250, 1306, 1311, 1358], "highest_polar_longitudinal_frequency_cm-1": 1364}, "structure": {"cell": {"a": 9.183, "b": 11.96, "c": 2.932}, "sites": [["Ni", "2a", 0, 0, 0], ["Ni", "2d", 0, 0.5, 0.5], ["Ni", "4g", 0.0031, 0.2795, 0], ["Co", "4h", 0.2412, 0.8876, 0.5], ["B", "4h", 0.233, 0.1391, 0.5], ["O", "4g", 0.1136, 0.8573, 0], ["O", "4g", 0.1239, 0.4212, 0], ["O", "4h", 0.1185, 0.6404, 0.5], ["O", "4h", 0.1552, 0.0397, 0.5], ["O", "4h", 0.1586, 0.2392, 0.5]], "relaxed_in": "r²SCAN+U (U = 2.4 eV on Ni and 2.3 eV on Co)", "starting_structure": "a guess, made by putting other elements into another crystal's structure, and relaxing or resizing it with learned potentials"}, "ground_state": {"method": "r²SCAN+U", "program": "dft", "energy_above_hull_meV_per_atom": 0, "magnetic_order": "ferrimagnetic"}, "notes_on_the_results": {"notes": ["Of the 4.01 that the ions add to the mean permittivity, 0.46 comes from the vibration at 531 cm⁻¹ (kinetic energy 80% O and 20% Co), 0.43 from that at 441 cm⁻¹ (95% O) and 0.42 from that at 359 cm⁻¹ (62% Ni, 23% Co and 15% O). The lowest vibration that adds 0.1 or more is at 215 cm⁻¹ (42% Ni, 42% Co and 16% O), and adds 0.12. The polar vibrations' mean frequency, weighted by what each adds and taken over inverse squares, is 400 cm⁻¹. That leaves out those under 192 cm⁻¹, which together add only 0.09.", "The lowest optical vibration's kinetic energy is 47% Ni, 28% O and 25% Co, and the highest one's 72% B and 28% O.", "The structure's symmetry forbids piezoelectricity.", "For comparison, the crystal was relaxed again and calculated wholly in PBEsol, with a U of 3.32 eV on Co and 6.2 eV on Ni. Its volume there is 0.9% smaller. Its gap on the k-mesh is then 1.71 eV. That gives a mean electronic permittivity of 5.60 and a static one of 9.46, with the lowest vibration at 71 cm⁻¹. That relaxation, and any run in PBEsol with phonons or Berry phases, count in this record's times, but not in its values."]}, "run_times": {"this_property": ["r²SCAN+U finite-difference Γ-point phonons with their ground state (36 atoms, 60 k-points, spin-polarised): 19 min on 16 vCPUs (AMD EPYC).", "r²SCAN+U single point with Berry-phase polarisation, 37 runs (36 atoms, 120 k-points, spin-polarised): 42 s to 7.5 min each on 16 vCPUs, summing to 80 min.", "HSE06 single point (36 atoms, 12 k-points, spin-polarised): 8.0 min on 16 vCPUs (Intel Xeon).", "HSE06 DFPT permittivity and Born charges with their ground state (36 atoms, 12 k-points, further k-points of its own for the field's response, spin-polarised): 12 min on 32 vCPUs (Intel Xeon).", "PBEsol+U single point (36 atoms, 32 k-points, spin-polarised): 55 s on 4 vCPUs (Intel Xeon).", "PBEsol+U single point (36 atoms, 120 k-points, spin-polarised): 25 s on 16 vCPUs (Intel Xeon).", "PBEsol+U relaxation (36 atoms, 32 k-points, spin-polarised, 6 steps): 41 s on 16 vCPUs (Intel Xeon).", "PBEsol+U single point with band energies, 3 runs (36 atoms, 120 k-points, spin-polarised): from 51 s (bands at 13 k-points) to 57 s (bands at 65 k-points) on 16 vCPUs (Intel Xeon), summing to 2.7 min.", "PBEsol+U DFPT Γ-point phonons, permittivity and Born charges with their ground state (36 atoms, 60 k-points, further k-points of its own for the field's response, spin-polarised): 9.2 min on 16 vCPUs (Intel Xeon).", "Together these used 39 vCPU-hours."]}}